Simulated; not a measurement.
{"formula": "KMn(CO3)F", "space_group": "P-6c2", "property": "electronic permittivity and Born charges", "method": {"name": "HSE06 perturbation theory, with the ions held, on the structure from r²SCAN+U (U = 1.7 eV on Mn), in its magnetic order and averaged over that order's domains", "program": "dft", "known_error": "In our tests of HSE06 on 15 magnetic insulators, beside four in which it gave no value or didn't finish, the electronic permittivity was typically 6% from the measured one, and no crystal's mean error was much over 10%, except in two compounds of Eu, whose values were 20 and 51% too high."}, "notes": ["The indices and the reflectance, at normal incidence, hold well below the gap and above the vibrations, and the polarisability is by Clausius and Mossotti's relation. A single permittivity is a mean over directions, and the single index and the reflectance follow from the mean electronic permittivity. The principal indices are listed lowest first, and the birefringence is their spread.", "Tensors have x along a and y in the plane of a and b, and a Born tensor is that of the atom at its site's listed position, with a row for each direction of the field.", "The structure's stability wasn't tested in HSE06.", "The remaining notes are on the crystal's structure and ground state.", "In our tests on oxides of divalent Mn or Ni, the gap in r²SCAN with a U was mostly too narrow, by up to 1.8 eV.", "r²SCAN+U can choose the wrong magnetic order, or give one to a crystal that really has none."], "values": {"electronic_permittivity": 2.4, "refractive_index": 1.55, "principal_refractive_indices": [1.47, 1.586, 1.586], "birefringence": 0.116, "reflectance_below_the_gap": 0.046, "electronic_polarisability_Å3_per_formula_unit": 7.28, "electronic_permittivity_tensor": [[2.52, 0, 0], [0, 2.52, 0], [0, 0, 2.16]], "born_charges_e": [{"site": "K", "mean": 1.21, "tensor": [[1.18, 0, 0], [0, 1.18, 0], [0, 0, 1.28]]}, {"site": "Mn", "mean": 2.31, "tensor": [[2.28, 0.17, 0], [-0.17, 2.28, 0], [0, 0, 2.37]]}, {"site": "C", "mean": 2.17, "tensor": [[3.11, -0.32, 0], [0.32, 3.11, 0], [0, 0, 0.3]]}, {"site": "O", "mean": -1.49, "tensor": [[-1.53, -0.43, 0], [-0.58, -2.25, 0], [0, 0, -0.7]]}, {"site": "F", "mean": -1.22, "tensor": [[-0.9, 0, 0], [0, -0.9, 0], [0, 0, -1.85]]}]}, "structure": {"cell": {"a": 5.118, "c": 8.456}, "sites": [["K", "2a", 0, 0, 0], ["Mn", "2d", "1/3", "2/3", 0.25], ["C", "2f", "2/3", "1/3", 0.25], ["O", "6k", 0.3949, 0.1094, 0.25], ["F", "2c", "1/3", "2/3", 0]], "relaxed_in": "r²SCAN+U (U = 1.7 eV on Mn)", "starting_structure": "a calculated one from the Open Quantum Materials Database"}, "ground_state": {"method": "r²SCAN+U", "program": "dft", "energy_above_hull_meV_per_atom": 0, "magnetic_order": "antiferromagnetic"}, "run_times": {"this_property": ["HSE06 single point (28 atoms, 12 k-points, spin-polarised): 22 s on 16 vCPUs (AMD EPYC).", "HSE06 DFPT permittivity and Born charges with their ground state (28 atoms, 12 k-points, further k-points of its own for the field's response, spin-polarised): 3.8 min on 32 vCPUs (Intel Xeon).", "Together these used 2.1 vCPU-hours."]}}